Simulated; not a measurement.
{"formula": "MgTi2O5", "space_group": "Cmcm", "property": "barrier to an ion's migration", "of": {"ion": "Mg", "charge": 2, "mechanism": "vacancy", "path": "the easiest that leads in all three directions"}, "method": {"name": "r²SCAN in a supercell, on paths from nudged elastic bands in the learned potential PET-MAD", "program": "The DFT code, with UPET 0.3.1 and ASE 3.30 for the paths", "known_error": "For doubly charged ions in crystals without moments we have compared only four barriers with measurements, which plain r²SCAN missed by 0.1 to 0.3 eV, three of them too low; the highest of those barriers is about 2.7 eV."}, "notes": ["The barrier is the least energy, above the lowest form of one isolated vacancy, at which the hops that were found join into one network in three directions. The energy to make the vacancy, its binding to other defects, and zero-point motion are left out.", "The supercell has 80 atoms and repeats every 9.7 Å, with the crystal's lattice held. The vacancy is made by removing Mg²⁺, against a uniform background charge, so no polaron goes with it.", "The potential's own values and the size corrections come from structures that the learned potential PET-MAD relaxed and DFT didn't. The potential was trained on r²SCAN, and has no notion of charge.", "Each energy has its own size correction, for the strain between the defect and its periodic copies, which the potential finds in a cell of 320 atoms. By a sum over point charges, the charge's interaction with its copies makes the barrier too high by about 1.2 eV divided by the static permittivity, which wasn't calculated.", "Fixed settings of the search for hops, unless a run says otherwise: BFGS relaxes the defect's forms to 0.015 eV/Å or for 150 steps, whichever comes first. A band starts with 5 to 9 images between its ends, and has springs of 1 eV/Å² and the improved tangent. FIRE moves it to 0.3 eV/Å or for 25 steps, and then, with its top image climbing and looser limits for the others, to 0.04 eV/Å or for 80 steps. A band that passes a resting place is split there. A top image that hasn't settled is then moved on its own, by BFGS. A hop is given up if its ends relax to other places, if over 0.12 eV/Å is left on its top image, or if an atom jumps over 2.2 Å between images. In a larger cell BFGS relaxes each form and saddle to 0.01 eV/Å or for 110 steps, with a saddle kept from moving along its band. Any band still running 120 minutes into the search is stopped, and so is any relaxation at 180 minutes.", "Fixed settings of DFT's correction of a hop: it takes up to 10 quasi-Newton steps, which start from the potential's force constants and move no atom over 0.2 Å. They end once the next is predicted to change the energy by under 0.02 eV, or 0.06 after the last that is allowed, and that change is added. A saddle whose first forces reach 0.15 eV/Å (rms) is also tested by a step off it, if any step is left.", "The remaining notes are on the crystal's structure and ground state.", "In a wide-gap oxide of Ti, V, Nb, Ta, Mo or W, the gap in r²SCAN is typically 0 to 15% below the measured edge of absorption, by our tests."], "caution": "Some of these results are doubtful; see the notes after them.", "values": {"barrier_in_all_three_directions_eV": 3.94, "hops_calculated_in_DFT": [{"between": "two Mg sites", "length_Å": 6.29, "direction": "in the bc plane", "saddle_above_the_lowest_form_eV": 3.94}], "neighbours_of_the_moving_ion": {"at_the_limiting_saddle": "6 O at 1.94 to 2.24 Å and 4 Ti at 2.54 to 2.61 Å", "nearest_other_atom_there": "Mg at 3.37 Å", "nearest_O_there_had_they_not_moved": "1.93 to 2.46 Å", "nearest_O_when_it_is_on_its_lattice_site": "6 at 2.00 to 2.20 Å"}, "size_correction_in_the_barrier_eV": -0.18, "by_the_learned_potential_alone": {"barrier_in_all_three_directions_eV": 3.84, "energies_along_the_limiting_hop_without_size_correction_eV": [0.0, 1.18, 1.76, 2.7, 3.89, 4.02, 3.84, 2.66, 1.74, 1.18, 0.01], "limiting_hop_bows_by_Å": 1.9}}, "structure": {"cell": {"a": 3.728, "b": 9.724, "c": 10.015}, "sites": [["Mg", "4c", 0, 0.196, 0.25], ["Ti", "8f", 0, 0.1328, 0.5672], ["O", "4c", 0, 0.7833, 0.25], ["O", "8f", 0, 0.0465, 0.113], ["O", "8f", 0, 0.3137, 0.0623]], "relaxed_in": "r²SCAN", "starting_structure": "a calculated one from the Materials Project"}, "ground_state": {"method": "r²SCAN", "program": "dft", "energy_above_hull_meV_per_atom": 0, "magnetic_order": "none"}, "notes_on_the_results": {"notes": ["For the vacancy, DFT's energy is that of a structure which the potential relaxed and DFT didn't, since DFT's forces on it were already small. The path also needs 1 other kind of hop, with a lower saddle, which this calculation left to the potential. The search tries no hop longer than 6.3 Å, and the 3.94 eV hop is nearly that long, so it may have missed a lower path.", "On the potential's vacancy and saddle, r²SCAN found forces of 0.16 eV/Å (rms). Relaxing the saddle in r²SCAN moved atoms by up to 0.34 Å. That took 4 steps for the saddle.", "The easiest path, which crosses the crystal along a, takes 1.10 eV, by a calculation that rests partly on structures which only the potential relaxed.", "The potential's own barrier is rough, as any over 3 eV is, since a potential learns few cells that are so squeezed.", "In the supercell the potential has 1.03 eV for the saddle that limits its own easiest path, and on the same structures, with no atom moved, a second potential, PET-OMat, has 1.08 eV.", "The search follows a limited number of forms and hops, and can miss a lower path. Of 4 candidate hops, 3 were followed to a saddle."]}, "run_times": {"this_property": ["The learned potential PET-MAD, relaxations and nudged elastic bands for a vacancy's hops (79 atoms, at least 3 paths, minima and saddles relaxed again with 319 atoms): 9.6 min on 16 vCPUs (AMD EPYC).", "The learned potential PET-MAD, finite-difference Hessian to precondition DFT's steps, 2 runs (79 atoms): 82 to 94 s each on 4 vCPUs (AMD EPYC).", "r²SCAN single point, 6 runs (79 atoms, 1 k-point, charged cell): 39 to 42 s each on 4 vCPUs (AMD EPYC), summing to 4.1 min.", "Together these used 3.0 vCPU-hours."]}}